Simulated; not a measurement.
{"reaction": "SbCl3(NH2Me) → SbCl3 + MeNH2", "what": "Loss of NH2Me from trichloro(methylamine)antimony as a neutral molecule, in the gas", "ligands": {"NH2Me": "methylamine"}, "about": "Each species is calculated as one uncharged molecule in vacuum, in its lowest form found, whatever its form in a real solid, liquid or vapour. Molecules are chosen to fill series, and some have never been made.", "series": ["Loss of NH2Me from MCl3(NH2Me) as a neutral molecule, in the gas", "Loss of L from SbCl3L as a neutral molecule, in the gas"], "method": {"program": "The DFT code, in Gaussian basis sets, with all electrons and scalar relativity (X2C).", "structures": "Shapes, conformers and spins were searched with the learned potential OrbMol-v2. The lowest few of each spin were then relaxed in PBE0-D3(BJ), which also gave the harmonic vibrations. That used x2c-TZVPPall on C and H, and the energies' basis on other atoms.", "energies": "Single points on those structures, each with a search for lower electronic states, in x2c-TZVPPall (quadruple zeta from K on) with added diffuse functions, and with no counterpoise correction. Open shells are unrestricted, and so is a singlet where that lowers it. Each species has the spin that is lowest in ωB97M-V, which is the main method. ωB97M(2) is a double hybrid.", "CCSD(T)": "On restricted Hartree–Fock orbitals, in x2c-TZVPPall, plus MP2's change on going to x2c-QZVPPall with added diffuse functions. Hf to Hg instead have cc-pwCVTZ-PP and cc-pwCVQZ-PP, with core potentials. The valence is correlated, with any shells just under it, and the rest is frozen. It isn't extrapolated to a complete basis.", "thermal_terms": "An ideal gas at 1 bar, of rigid rotors with PBE0-D3(BJ)'s unscaled harmonic vibrations. The entropy of modes under about 100 cm⁻¹ is damped by Grimme's formula. Only one conformer counts, so entropies and free energies of floppy molecules are rough. All the methods share these terms, and the spin–orbit shift.", "charges_and_bond_orders": "Intrinsic charges and spin populations come from the DFT code's own form of intrinsic atomic orbitals, and bond orders are Wiberg–Mayer indices in similar orbitals.", "spin_orbit_coupling": "Its shift is that of self-consistent two-component PBE0, in a triple-zeta basis with spin–orbit core potentials on heavy atoms. A light degenerate radical has its first-order lowering instead, and a free F, Cl or Br atom has its hydride's shift plus that lowering (an atom's from the DFT code's built-in PBE atom)."}, "check_against_measurements": "This reaction counts as unchecked, as the check had too few cases like it. On 25 measured binding enthalpies of neutral ligands (mostly CO on transition metals, and amines and ethers on group 13), ωB97M-V is off by a mean of 13 kJ/mol (12%), and misses the marks that were set beforehand.", "check_of_the_search": "Of 139 random reactions that were searched again, with 2.5 times the effort and other random starts, 0 of 263 species and 2 of 32 saddles came out over 4 kJ/mol lower. The largest fall in a barrier was 41 kJ/mol (13%). The reaction enthalpies moved by a mean of 0.1 kJ/mol (0.04%). That leaves out 1 whose repeat hadn't ended.", "products_less_reactants": {"enthalpy_at_298_K_kJ_per_mol": {"ωB97M-V": 51.7, "PBE0-D3(BJ)": 54.7, "r²SCAN-D4": 54.4, "ωB97M(2)": 51.2, "CCSD(T)": 50.1}, "agreement": "The 5 values agree on its sign. They span 5 kJ/mol, or 9% of ωB97M-V's.", "its_parts_kJ_per_mol": {"ωB97M-V electronic energy": 59.2, "spin–orbit shift": -0.2, "PBE0-D3(BJ) zero-point energy": -6.9, "heating to 298 K": -0.3}, "PBE0-D3(BJ)_entropy_at_298_K_J_per_mol_K": 143, "ωB97M-V_Gibbs_energy_at_1_bar_kJ_per_mol": {"298 K": 9, "500 K": -22, "700 K": -52}, "D3(BJ)_dispersion's_part_of_PBE0's_value_kJ_per_mol": 13.1}, "the_broken_bond_in_PBE0-D3(BJ)": {"ligand": "NH2Me", "distances_Å": {"Sb–N": 2.594}, "bond_order": 0.24, "relaxed_force_constant_N_per_m": 34, "ligand's_intrinsic_charge_e": 0.15, "ligand's_Bader_charge_e": 0.09, "electronic_energy_to_part_the_unrelaxed_fragments_kJ_per_mol": 69, "their_relaxation_afterwards_kJ_per_mol": {"the rest": -6, "the ligand": -1}}, "ceilings_on_the_rate": {"method": "A rough ceiling, as no path was searched: the equilibrium constant, times the rate at which the two products would rejoin if every collision of hard spheres 5 Å across did so, and at most kT/h. A barrier to rejoining, a change of spin or the need to line up makes the real rate lower, perhaps by powers of ten. It's the forward rate alone, in the high-pressure limit, so a small molecule at a reactor's pressure can be far slower, and a surface far faster. The rates aren't checked against measurements, and an error of 10 kJ/mol changes one 8-fold at 300 °C. The methods share their entropies, whose error can be tenfold too, and isn't in the spread.", "200 °C": {"log10_of_the_rate_per_s": {"ωB97M-V": 11.8, "PBE0-D3(BJ)": 11.5, "r²SCAN-D4": 11.5, "ωB97M(2)": 11.9, "CCSD(T)": 12.0}, "spread_across_methods_in_powers_of_ten": 0.5, "in_ωB97M-V": {"set_by": "the products' parting", "ΔH_kJ_per_mol": 49, "log10_of_the_prefactor_of_exp(−ΔH/RT)_per_s": 17.3}}, "300 °C": {"log10_of_the_rate_per_s": {"ωB97M-V": 12.8, "PBE0-D3(BJ)": 12.5, "r²SCAN-D4": 12.6, "ωB97M(2)": 12.9, "CCSD(T)": 13.0}, "spread_across_methods_in_powers_of_ten": 0.4, "in_ωB97M-V": {"set_by": "the products' parting", "ΔH_kJ_per_mol": 48, "log10_of_the_prefactor_of_exp(−ΔH/RT)_per_s": 17.2}}, "400 °C": "In every method it's at the cap that kT/h sets, 10^13.1 per s, so the energies don't limit it."}, "species": [{"species": "SbCl3(NH2Me)", "name": "trichloro(methylamine)antimony", "formula": "CH5Cl3NSb", "spin": "singlet", "starts_relaxed": {"by the learned potential": 32, "by DFT, until clearly higher": 4}, "in_PBE0-D3(BJ)": {"bonds_to_the_centre": [{"ligand": "Cl", "count": 2, "distances_Å": {"Sb–Cl": 2.361}, "bond_order": 0.81, "relaxed_force_constant_N_per_m": 188, "ligand's_intrinsic_charge_e": -0.39}, {"ligand": "Cl", "count": 1, "distances_Å": {"Sb–Cl": 2.392}, "bond_order": 0.75, "relaxed_force_constant_N_per_m": 170, "ligand's_intrinsic_charge_e": -0.43}, {"ligand": "NH2Me", "count": 1, "distances_Å": {"Sb–N": 2.594}, "bond_order": 0.24, "relaxed_force_constant_N_per_m": 34, "ligand's_intrinsic_charge_e": 0.15}], "angles_degrees": {"Cl–Sb–Cl": [93, 99], "Cl–Sb–N": [78, 166]}, "centre's_charge_e": {"intrinsic": 1.07, "Bader": 1.63}, "dipole_moment_D": 6.48, "highest_filled_level_eV": -7.63, "orbital_gap_eV": 6.03, "zero_point_energy_kJ_per_mol": 184.5, "entropy_at_298_K_J_per_mol_K": 436, "strongest_harmonic_infrared_bands_[cm⁻¹,km/mol]": [[252, 45], [322, 112], [343, 70], [954, 133], [3045, 47]], "atoms_Å": "Sb 0.000 0.000 0.000; Cl 1.023 -2.121 -0.169; Cl -1.191 -0.281 -2.056; Cl 1.676 1.315 -1.013; C 1.457 -0.602 3.084; N 1.796 0.127 1.867; H 1.233 -1.636 2.824; H 2.257 -0.597 3.830; H 0.565 -0.164 3.533; H 2.017 1.097 2.055; H 2.601 -0.279 1.405"}}, {"species": "SbCl3", "name": "antimony trichloride", "formula": "Cl3Sb", "spin": "singlet", "starts_relaxed": {"by the learned potential": 16, "by DFT, until clearly higher": 3}, "in_PBE0-D3(BJ)": {"bonds_to_the_centre": [{"ligand": "Cl", "count": 3, "distances_Å": {"Sb–Cl": 2.334}, "bond_order": 0.87, "relaxed_force_constant_N_per_m": 217, "ligand's_intrinsic_charge_e": -0.36}], "angles_degrees": {"Cl–Sb–Cl": [97]}, "centre's_charge_e": {"intrinsic": 1.07, "Bader": 1.61}, "dipole_moment_D": 2.52, "highest_filled_level_eV": -8.58, "orbital_gap_eV": 6.59, "zero_point_energy_kJ_per_mol": 8.9, "entropy_at_298_K_J_per_mol_K": 338, "strongest_harmonic_infrared_bands_[cm⁻¹,km/mol]": [[120, 2], [149, 4], [361, 160], [384, 23]], "atoms_Å": "Sb 0.000 0.000 0.000; Cl -1.268 1.504 1.255; Cl 0.190 1.301 -1.928; Cl 2.081 0.519 0.920"}}, {"species": "MeNH2", "name": "methylamine", "formula": "CH5N", "smiles": "CN", "spin": "singlet"}], "run_times": ["search over shapes, conformers and spins, with the learned potential OrbMol-v2, 3 runs (4 to 11 atoms): 12 to 40 s each on 4 vCPUs (AMD EPYC, Intel Xeon).", "PBE0-D3(BJ) relaxations and vibrations, in the DFT code (11 atoms): 216 s on 8 vCPUs (AMD EPYC).", "single points in four functionals, with PBE0's charges and bond orders, in the DFT code (11 atoms): 84 s on 8 vCPUs (AMD EPYC).", "PBE0-D3(BJ) relaxations and vibrations, in the DFT code, 2 runs (4 to 7 atoms): 18 to 112 s each on 4 vCPUs (AMD EPYC).", "single points in four functionals, with PBE0's charges and bond orders, in the DFT code, 2 runs (4 to 7 atoms): 11 to 48 s each on 4 vCPUs (AMD EPYC).", "PBE0 single points without and with spin–orbit coupling, in the DFT code, 3 runs (4 to 11 atoms): 3 to 22 s each on 4 vCPUs (AMD EPYC).", "CCSD(T) in a triple-zeta basis, and MP2 in a quadruple-zeta one, in the DFT code (11 atoms): 107 s on 16 vCPUs (AMD EPYC).", "CCSD(T) in a triple-zeta basis, and MP2 in a quadruple-zeta one, in the DFT code (4 atoms): 18 s on 8 vCPUs (AMD EPYC).", "CCSD(T) in a triple-zeta basis, and MP2 in a quadruple-zeta one, in the DFT code (7 atoms): 5 s on 4 vCPUs (AMD EPYC).", "PBE0-D3(BJ) single points of the two unrelaxed fragments, in the DFT code (4 atoms): 10 s on 4 vCPUs (AMD EPYC)."]}